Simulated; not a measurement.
{"formula": "WNi6Rh", "space_group": "I4/mmm", "property": "plasma frequency and Fermi velocity", "method": {"name": "r²SCAN", "program": "The DFT code and BoltzTraP2 26.3.1", "known_error": "In our tests on 28 metals, its plasma frequencies missed the measured ones by 13% in the median and were mostly too high, most of all in the magnets Fe and FeSn, at 1.7 and 2.6 times the measured."}, "notes": ["BoltzTraP2 interpolated the bands from 1368 irreducible k-points. The sums over the Fermi surface are at 300 K, without spin–orbit coupling. The plasma frequency is Drude's, unscreened. All electrons are taken to have one mean free path λ, which isn't calculated. Correlations that make electrons heavier are left out.", "These are the figures of the magnetic order that is given, and can change much with that order.", "The remaining notes are on the crystal's structure and ground state.", "r²SCAN can give a metal moments that are too large, or that the real one lacks, and can choose the wrong order."], "values": {"plasma_frequency_eV": 3.42, "rms_fermi_velocity_1e5_m_per_s": 2.24, "resistivity_times_mean_free_path_1e-16_ohm_m2": 11.5, "lowest_plasma_frequency_eV": 3.41, "highest_plasma_frequency_eV": 3.44, "resistivity_times_mean_free_path_along_best_axis_1e-16_ohm_m2": 11.2, "resistivity_times_mean_free_path_along_worst_axis_1e-16_ohm_m2": 12.1, "spin_polarisation_of_current_percent": 24}, "structure": {"cell": {"a": 3.649, "c": 13.884}, "sites": [["W", "2a", 0, 0, 0], ["Ni", "4e", 0, 0, 0.2523], ["Ni", "8g", 0, 0.5, 0.1303], ["Rh", "2b", 0, 0, 0.5]], "relaxed_in": "r²SCAN", "starting_structure": "a calculated one from the Alexandria database"}, "ground_state": {"method": "r²SCAN", "program": "dft", "energy_above_hull_meV_per_atom": 79, "magnetic_order": "ferromagnetic"}, "notes_on_the_results": {"notes": ["The plasma frequency is 3.41 eV in the ab plane and 3.44 along c, with a root mean square of 3.42.", "The resistivity times λ is 11.2 × 10⁻¹⁶ Ω m² in the ab plane and 12.1 along c, with a harmonic mean of 11.5.", "The mean plasma frequency is 2.70 eV for the majority spin and 2.10 eV for the minority spin, which add in squares. In these sums the two spins have 0.29 and 0.73 states per eV and atom, with root-mean-square velocities of 3.32 and 1.63 × 10⁵ m/s. With one relaxation time, the current's spin polarisation is 24%, in favour of the majority spin."]}, "run_times": {"this_property": ["r²SCAN single point with band energies, 9 runs (8 atoms, 1,024 k-points, spin-polarised): from 14 s (bands at 87 k-points) to 34 s (bands at 456 k-points) on 16 vCPUs, summing to 3.8 min.", "BoltzTraP2, band interpolation and Boltzmann transport, 4 runs (8 atoms, 20 bands): from 11 s (87 irreducible k-points) to 32 s (1,368 irreducible k-points) on 4 vCPUs (AMD EPYC), summing to 69 s.", "Together these used 65 vCPU-minutes."]}}